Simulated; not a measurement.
{"formula": "ZrS3", "space_group": "P2_1/m", "property": "point defect", "of": {"defect": "Cl on S's site", "site": ["S", "2e", 0.7375, 0.25, 0.4456]}, "method": {"name": "r²SCAN+rVV10 supercell at one k-point, searched from several starting structures in PBEsol, corrected for its size, and set against HSE06's band edges", "program": "VASP 6.6.1, with our DFT code for the band edges and the permittivity, and pydefect 0.10.1 for the correction", "known_error": "Twenty donors' levels were 0.15 eV from measured ones on average, but the seven deeper than 0.1 eV were 0.4 off and the worst 1.4; formation energies were 0.5 eV off for Schottky and Frenkel pairs, nearly all in halides, and a like calculation of neutral oxygen vacancies was 0.8 eV off."}, "notes": ["A DX centre isn't ruled out, since the search has missed that deep state of charge −1 in other such donors. Only the nearest neighbours are listed, so longer bonds may be left out.", "The remaining notes are on the crystal's structure and ground state.", "The gap in r²SCAN+rVV10 is typically 20 to 30% too narrow, by our tests."], "structure": {"cell": {"a": 5.147, "b": 3.637, "c": 9.014, "beta": 97.38}, "sites": [["Zr", "2e", 0.2153, 0.25, 0.3453], ["S", "2e", 0.0274, 0.25, 0.8285], ["S", "2e", 0.626, 0.25, 0.8317], ["S", "2e", 0.7375, 0.25, 0.4456]], "relaxed_in": "r²SCAN+rVV10", "starting_structure": "a calculated one from the Materials Project"}, "values": {"host_band_gap_eV": 1.98, "stable_charges": [1, 0], "transition_levels": [{"charges": "+1/0", "above_valence_band_eV": 1.86, "below_conduction_band_eV": 0.12, "kind": "shallow donor"}], "formation_energy_with_fermi_level_at_valence_band_top_eV": {"+1": -0.53, "0": 1.33}, "formation_energy_with_fermi_level_in_mid_gap_eV": 0.46, "growth_for_these_energies": {"favours_the_defect": "most", "chemical_potentials_from_elements_at_0_K_eV": {"Cl": -1.54, "S": -0.37}, "in_equilibrium_with": ["solid ZrS₂ from the Materials Project", "solid ZrCl₄ from the Materials Project"]}}, "ground_state": {"method": "r²SCAN+rVV10", "program": "our DFT code", "energy_above_hull_meV_per_atom": 0, "magnetic_order": "none"}, "notes_on_the_results": {"notes": ["Charges from +1 to −1 were calculated, in a supercell of 48 atoms whose images lie 9.8 Å apart. There, at one mean-value k-point, away from Γ, VASP relaxed ten defect structures with PBEsol, and then, with r²SCAN+rVV10, the best at each charge that the defect held. A relaxation stops, often at its first step in the second functional, once it is predicted to gain under 4 meV more in the first or 8 meV in the second, and that gain is counted. One that runs out of steps may have up to 50 meV left. The size correction (after Kumagai and Oba) uses a static permittivity of 6.0 to 15.4 by axis. Of three sites it is on the one that is lowest at a charge of +1, by 1.01 and 1.04 eV in PBEsol. Its other charges were started only there, and on another site its levels may differ.", "Aligned by the mean electrostatic potential, HSE06's valence-band top lies 0.35 eV below r²SCAN+rVV10's, and its conduction-band bottom 0.19 eV above r²SCAN+rVV10's, whose gap is 1.44 eV with the supercell's settings. Unless it is said below, a deep level stays put while those edges move, so its depth changes by that edge's shift.", "The level (+1/0) is shallow: no deeper state of its electron was found by a search that began in PBEsol, and a hydrogen-like model with a calculated band mass of 0.8 free-electron masses binds it by roughly 0.12 eV.", "At a charge of +1, it has 4 Zr at 2.70 to 2.80 Å and 4 S at 3.29 Å, where S had 4 Zr at 2.61 to 2.73 Å and 4 S at 3.30 Å.", "Cl₂ is taken as no richer than at 1000 K and 1 bar, and all else is at 0 K. With the Fermi level less than 0.53 eV above the valence-band top its energy is below zero, so it would form until it had pushed the Fermi level back."]}, "run_times": {"this_property": ["Our DFT code, r²SCAN single point, 2 runs (8 atoms): 8 s (60 k-points) and 21 s (210 k-points) on 4 vCPUs (Intel Xeon).", "Our DFT code, r²SCAN single point with band energies, 4 runs (8 atoms): from 9 s (60 k-points, bands at 125 k-points) to 20 s (120 k-points, bands at 4 k-points) on 4 vCPUs (Intel Xeon), summing to 58 s.", "Our DFT code, HSE06 single point with band energies (8 atoms, 96 k-points, bands at 3 k-points): 46 s on 16 vCPUs (AMD EPYC).", "Our DFT code, r²SCAN DFPT Γ-point phonons, permittivity and Born charges with their ground state (8 atoms, 96 k-points, 96-point k-mesh for the density and further k-points of its own for the field's response): 16 s on 16 vCPUs (AMD EPYC).", "pydefect, finite-size charge corrections, 9 runs: 2 s each on 4 vCPUs, summing to 18 s.", "Its runs, timed or not, include those on the perfect crystal, and any on an element, but not those behind its hull of competing phases."]}}